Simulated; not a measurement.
{"formula": "YCrO4", "space_group": "I4_1/amd", "property": "relaxed structure and formation energy", "method": {"name": "r²SCAN", "program": "dft", "known_error": "On oxides and halides in our tests, it missed measured formation enthalpies by 0.07 eV per atom and volumes by 1% on average. Its competing phases and elements may have used one too. Put on one zero, their energies agreed within 0.13 meV per atom in nine of ten, but about one magnetic run in fifty ended in another state."}, "notes": ["A learned potential took the relaxation's first steps, and DFT finished it. No distortion of lower symmetry was looked for, except any that an order of spins or orbitals brings, so the crystal may be unstable against one.", "The hull is built from a list of measured and predicted phases of these elements, in the same method. Most of those were relaxed by a learned potential and then loosely by DFT, which in a few left the potential's cell as it was.", "In our tests the cohesive energies of 22 transition metals missed by 0.4 eV per atom on average, and a compound carries its elements' errors in proportion.", "The states at the Fermi level are averaged over about 0.1 eV.", "Without a U, r²SCAN can turn an insulating oxide or halide with moments into a metal.", "r²SCAN can give a metal moments that are too large, or that the real one lacks, and can choose the wrong order."], "caution": "Some of these results are doubtful; see the notes after them.", "values": {"formation_energy_eV_per_atom": -2.834, "energy_above_hull_meV_per_atom": 0, "cohesive_energy_eV_per_atom": 6.0, "band_gap_eV": 0.0, "states_at_fermi_level_per_eV_per_atom": 0.52, "unenhanced_sommerfeld_coefficient_mJ_per_K2_per_mol_of_atoms": 1.24, "density_g_per_cm3": 4.31, "volume_Å3_per_atom": 13.17, "magnetic_order": "ferromagnetic", "kind_of_order_is_decided_in_this_method": true, "net_moment_μB_per_formula_unit": 1.0, "dimensions_of_bonding": 3, "is_polar": false, "nearest_neighbours_Å": {"Cr–O": 1.69, "Y–O": 2.3}, "neighbours": {"Y": "8 O (4 at 2.30 and 4 at 2.43 Å) [distorted YO₈ triangular dodecahedron]", "Cr": "4 O at 1.69 Å [CrO₄ tetrahedron, angles 101 to 114°]", "O": "1 Cr at 1.69 Å and 2 Y at 2.30 and 2.43 Å"}, "shortest_distances_of_other_pairs_Å": {"Y–Cr": 3.12, "Y–Y": 3.88, "Cr–Cr": 3.88}, "lowest_mixture_of_other_formulas": [{"formula": "Y2Cr3O12", "space_group": "Pba2", "share_of_atoms": 0.567, "formation_energy_eV_per_atom": -2.49, "structure_is_by_analogy": true}, {"formula": "YCrO3", "space_group": "Pnma", "share_of_atoms": 0.222, "formation_energy_eV_per_atom": -3.211, "structure_is_from": "the Materials Project"}, {"formula": "Y5Cr2O12", "space_group": "C2/m", "share_of_atoms": 0.211, "formation_energy_eV_per_atom": -3.296, "structure_is_by_analogy": true}], "energy_above_that_mixture_meV_per_atom": -14}, "measured": ["Measured at an unlisted temperature: a = 7.112 Å and c = 6.251 Å (Comptes Rendus Hebdomadaires des Seances de l'Academie des Sciences 259, 411, 1964; COD 1008143). The relaxed volume is 0.1% smaller. In the measured cell, the relaxed fractional coordinates put every atom within 0.03 Å of its measured place.", "The measured magnetic order is ferromagnetic, down to 1.8 K, by magnetic susceptibility (Tezuka et al., Journal of Materials Chemistry, 2002).", "The measured Curie temperature is 9.2 K, by magnetic susceptibility (Tezuka et al., Journal of Materials Chemistry, 2002).", "The measured bulk modulus is 136 GPa, at room temperature, by high-pressure x-ray diffraction, on a powder (Errandonea et al., arXiv:1201.5249, 2012).", "The measured slope of the bulk modulus with pressure is 4.7 ± 0.9, at room temperature, by high-pressure x-ray diffraction, on a powder (Errandonea et al., arXiv:1201.5249, 2012).", "The measured pressure of the first change of structure is 4.2 GPa, to the scheelite type, at room temperature, by high-pressure x-ray diffraction, on a powder (Errandonea et al., arXiv:1201.5249, 2012).", "The measured highest Raman-active phonon that isn't an LO mode is 863 cm⁻¹, by Raman scattering, on a powder (Errandonea et al., arXiv:1201.5249, 2012).", "A real order can be non-collinear, or repeat over a longer distance than any of the few arrangements that are calculated.", "Measured: volume 13.17 Å³/atom (diffraction)."], "structure": {"origin_choice": 2, "cell": {"a": 7.115, "c": 6.242}, "sites": [["Y", "4a", 0, 0.75, 0.125], ["Cr", "4b", 0, 0.25, 0.375], ["O", "16h", 0, 0.0665, 0.2025]], "relaxed_in": "r²SCAN", "before_relaxation": {"source": "a measured one from the Crystallography Open Database", "space_group": "I4_1/amd", "origin_choice": 2, "cell": {"a": 7.112, "c": 6.251}, "sites": [["Y", "4a", 0, 0.75, 0.125], ["Cr", "4b", 0, 0.25, 0.375], ["O", "16h", 0, 0.068, 0.207]]}}, "notes_on_the_results": {"notes": ["The formation energy is relative to hcp Y (ferromagnetic in r²SCAN, unlike the real metal; the moments lower it by about 40 meV per atom), antiferromagnetic bcc Cr and O₂ molecules.", "Another structure of this formula, one from the Materials Project in space group C222, lies 3 meV per atom below the crystal, which counts as a tie, and has nearly the same volume.", "The relaxed crystal is itself among the listed phases, one from the Materials Project, and the Materials Project or the COD lists a sample in its space group.", "The Cr ions lie on a symmetry axis and, by a rough count from the net moment, may have their d level partly filled. Uniform strains that split it led to no clearly lower state, but no run started from a Jahn–Teller distortion that alternates from ion to ion. So r²SCAN could have missed a gap that needs such a distortion, or an order of the orbitals or charges."]}, "run_times": {"relaxation_and_ground_state": ["r²SCAN single point, 14 runs (12 atoms): from 8 s (4×4×4 k-mesh, spin-polarised) to 22 s (5×5×5 k-mesh, spin-polarised, light settings) on 4 vCPUs (AMD EPYC), summing to 2.9 min.", "r²SCAN single point, 11 runs (spin-polarised): from 9 s (12 atoms, 576 k-points) to 53 s (48 atoms, 64 k-points, light settings) on 16 vCPUs (AMD EPYC), summing to 3.4 min.", "r²SCAN relaxation, 2 runs (12 atoms, 256 k-points, spin-polarised): 11 s (7 steps) and 18 s (8 steps) on 16 vCPUs (AMD EPYC).", "r²SCAN single point with band energies, 2 runs (12 atoms, 576 k-points, spin-polarised): 9 s (bands at 9 k-points) and 16 s (bands at 146 k-points) on 16 vCPUs (AMD EPYC).", "Together these used 80 vCPU-minutes."]}}